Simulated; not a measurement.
{"formula": "Sr2PdPtN2", "space_group": "Pmmm", "property": "plasma frequency and Fermi velocity", "method": {"name": "r²SCAN", "program": "The DFT code and BoltzTraP2 26.3.1", "known_error": "In our tests on 28 metals, its plasma frequencies missed the measured ones by 13% in the median and were mostly too high, most of all in the magnets Fe and FeSn, at 1.7 and 2.6 times the measured."}, "notes": ["BoltzTraP2 interpolated the bands from 760 irreducible k-points. The sums over the Fermi surface are at 300 K, without spin–orbit coupling. The plasma frequency is Drude's, unscreened. All electrons are taken to have one mean free path λ, which isn't calculated. Correlations that make electrons heavier are left out."], "values": {"plasma_frequency_eV": 4.41, "rms_fermi_velocity_1e5_m_per_s": 6.19, "resistivity_times_mean_free_path_1e-16_ohm_m2": 16.3, "lowest_plasma_frequency_eV": 0.76, "highest_plasma_frequency_eV": 5.9, "resistivity_times_mean_free_path_along_best_axis_1e-16_ohm_m2": 10.9, "resistivity_times_mean_free_path_along_worst_axis_1e-16_ohm_m2": 495}, "structure": {"cell": {"a": 3.795, "b": 3.908, "c": 7.606}, "sites": [["Sr", "2q", 0, 0, 0.2452], ["Pd", "1f", 0.5, 0.5, 0], ["Pt", "1h", 0.5, 0.5, 0.5], ["N", "1b", 0.5, 0, 0], ["N", "1g", 0, 0.5, 0.5]], "relaxed_in": "r²SCAN", "starting_structure": "a calculated one from the Open Quantum Materials Database"}, "ground_state": {"method": "r²SCAN", "program": "dft", "energy_above_hull_meV_per_atom": 25, "magnetic_order": "none"}, "notes_on_the_results": {"notes": ["The plasma frequency is 5.90 eV along a, 4.79 along b and 0.76 along c, with a root mean square of 4.41. On their own k-mesh, these sums have 0.36 states per eV and atom at the Fermi level.", "The resistivity times λ is 10.9 × 10⁻¹⁶ Ω m² along b, 11.0 along a and 495 along c, with a harmonic mean of 16.3."]}, "run_times": {"this_property": ["r²SCAN single point with band energies (6 atoms, 392 k-points, bands at 125 k-points): 8 s on 4 vCPUs (AMD EPYC).", "r²SCAN single point with band energies, 4 runs (6 atoms, 392 k-points): from 5 s (bands at 320 k-points) to 16 s (bands at 760 k-points) on 16 vCPUs, summing to 40 s.", "BoltzTraP2, band interpolation and Boltzmann transport, 3 runs (6 atoms, 4 bands): from 5 s (125 irreducible k-points) to 6 s (760 irreducible k-points) on 4 vCPUs (Intel Xeon), summing to 17 s.", "Together these used 12 vCPU-minutes."]}}